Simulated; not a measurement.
{"formula": "La2Rh5Ga2Sn", "space_group": "P4/mbm", "property": "relaxed structure and formation energy", "method": {"name": "r²SCAN", "program": "dft", "known_error": "On alloys and other crystals with few anions or none in our tests, it missed measured formation enthalpies by 0.05 eV per atom and volumes by 1.5% on average. Its competing phases and elements may have used any of our builds. Put on one zero, their energies agreed within 0.13 meV per atom in nine of ten, but about one magnetic run in fifty ended in another state."}, "notes": ["A learned potential took the relaxation's first steps, and DFT finished it. No distortion of lower symmetry was looked for, except any that an order of spins or orbitals brings, so the crystal may be unstable against one.", "The values with spin–orbit coupling rest on a further run, with no atom moved. All the others leave it out.", "The hull is built from a list of measured and predicted phases of these elements, in the same method. Most of those were relaxed by a learned potential and then loosely by DFT, which in a few left the potential's cell as it was.", "In our tests the cohesive energies of 22 transition metals missed by 0.4 eV per atom on average, and a compound carries its elements' errors in proportion.", "The states at the Fermi level are averaged over about 0.1 eV.", "A label such as Rh1 counts that element's sites, in the structure's order.", "The formation energy is relative to double hcp La, fcc Rh, α-Ga and grey Sn.", "Our list of phases has no other structure of this formula, so none was compared.", "r²SCAN puts grey tin, the reference for Sn, about 0.1 eV per atom too far below white tin, the metal (against the real difference in Mehl et al., arXiv:2010.07168). So a metal's formation energy can be about 0.1 eV too high for each Sn atom, as our fit to measured intermetallics also finds, with a wide scatter. That changes its energy above the hull only where elemental Sn is a competing phase."], "structure": {"cell": {"a": 10.021, "c": 3.604}, "sites": [["La", "4g", 0.1767, 0.6767, 0], ["Rh", "2c", 0, 0.5, 0.5], ["Rh", "8j", 0.0677, 0.2113, 0.5], ["Ga", "4g", 0.3796, 0.8796, 0], ["Sn", "2a", 0, 0, 0]], "relaxed_in": "r²SCAN", "before_relaxation": {"source": "a calculated one from the Alexandria database", "space_group": "P4/mbm", "cell": {"a": 10.063, "c": 3.641}, "sites": [["La", "4g", 0.1761, 0.6761, 0], ["Rh", "2c", 0, 0.5, 0.5], ["Rh", "8j", 0.0682, 0.21, 0.5], ["Ga", "4g", 0.3793, 0.8793, 0], ["Sn", "2a", 0, 0, 0]]}}, "values": {"formation_energy_eV_per_atom": -0.791, "energy_above_hull_meV_per_atom": 52, "cohesive_energy_eV_per_atom": 5.19, "band_gap_eV": 0.0, "states_at_fermi_level_per_eV_per_atom": 0.29, "unenhanced_sommerfeld_coefficient_mJ_per_K2_per_mol_of_atoms": 0.69, "density_g_per_cm3": 9.64, "volume_Å3_per_atom": 18.09, "magnetic_order": "none", "formation_energy_with_spin_orbit_eV_per_atom": -0.789, "band_gap_with_spin_orbit_eV": 0.0, "states_at_fermi_level_with_spin_orbit_per_eV_per_atom": 0.29, "dimensions_of_bonding": 3, "is_polar": false, "nearest_neighbours_Å": {"Rh–Ga": 2.48, "Rh–Sn": 2.86, "La–Ga": 2.88}, "neighbours": {"La": "3 Ga (1 at 2.88 and 2 at 3.03 Å), 10 Rh (2 at 3.08, 4 at 3.15 and 4 at 3.24 Å) and 2 La at 3.60 Å", "Rh1": "4 Ga at 2.48 Å, 4 Rh at 2.97 Å and 4 La at 3.08 Å", "Rh2": "2 Ga at 2.52 Å (91° apart), 2 Sn at 2.86 Å, 4 Rh (1 at 2.97, 1 at 3.13 and 2 at 3.14 Å) and 4 La (2 at 3.15 and 2 at 3.24 Å)", "Ga": "6 Rh (2 at 2.48 and 4 at 2.52 Å) and 3 La (1 at 2.88 and 2 at 3.03 Å)", "Sn": "8 Rh at 2.86 Å [cube]"}, "shortest_distances_of_other_pairs_Å": {"Ga–Ga": 3.41, "Sn–Sn": 3.6, "La–Sn": 3.69, "Ga–Sn": 3.99}, "lowest_mixture_of_other_formulas": [{"formula": "LaRh3Ga2", "space_group": "P6/mmm", "share_of_atoms": 0.6, "formation_energy_eV_per_atom": -0.872, "structure_is_from": "the Materials Project"}, {"formula": "LaRh3Sn2", "space_group": "P6mm", "share_of_atoms": 0.2, "formation_energy_eV_per_atom": -0.762, "structure_is_by_analogy": true}, {"formula": "LaRh2", "space_group": "Fd-3m", "share_of_atoms": 0.1, "formation_energy_eV_per_atom": -0.731, "structure_is_from": "the Materials Project"}, {"formula": "LaRhSn", "space_group": "P-62m", "share_of_atoms": 0.1, "formation_energy_eV_per_atom": -0.937, "structure_is_from": "the Materials Project"}], "energy_above_that_mixture_meV_per_atom": 52}, "notes_on_the_results": {"notes": ["No lower state came from starting with parallel spins.", "Its electrons could fill whole bands, but these overlap the next by at least 1.81 eV."]}, "run_times": {"relaxation_and_ground_state": ["The learned potential PET-MAD, first guess at the structure, which DFT may not use (20 atoms): 21 s on 4 vCPUs (Intel Xeon).", "r²SCAN single point, 4 runs (20 atoms): from 20 s (90 k-points, light settings) to 38 s (90 k-points, spin-polarised, light settings) on 4 vCPUs (Intel Xeon), summing to 2.2 min.", "r²SCAN single point (20 atoms, 252 k-points): 24 s on 16 vCPUs (Intel Xeon).", "r²SCAN relaxation, 2 runs (20 atoms): 22 s (108 k-points, 4 steps) and 28 s (252 k-points, 3 steps) on 16 vCPUs (Intel Xeon).", "r²SCAN single point with band energies (20 atoms, 126 k-points, bands at 87 k-points): 35 s on 16 vCPUs (Intel Xeon).", "r²SCAN single point with density of states (20 atoms, 72 k-points, 576-point k-mesh for the density of states): 18 s on 16 vCPUs (Intel Xeon).", "r²SCAN+SOC single point with density of states (20 atoms, 72 k-points, 576-point k-mesh for the density of states): 88 s on 16 vCPUs (Intel Xeon).", "Together these used 68 vCPU-minutes."]}}